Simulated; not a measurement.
{"formula": "Ba3Rh(CN)3", "space_group": "P6_3/m", "property": "refractive index and optical absorption", "method": {"name": "r²SCAN by independent particles, moved to HSE06's gap, without excitons, local fields, phonons or spin–orbit coupling", "program": "dft", "known_error": "In our tests on 54 crystals with direct gaps over 1.2 eV, it missed the refractive index measured below the gap by 3% on average, while Abbe numbers were about a quarter too high, and absorption near the edge was often only half the measured."}, "notes": ["The onsets share the error of HSE06's gap. In our tests on 13 compounds of Ru, Rh or Os without moments, to which it gave under 2.3 eV, HSE06's gap was always wider than the measured one, by 0.35 eV on average.", "Coordinates of k are in the reciprocal axes of the conventional cell."], "caution": "Some of these results are doubtful; see the notes after them.", "structure": {"cell": {"a": 9.27, "c": 5.82}, "sites": [["Ba", "6h", 0.3754, 0.0686, 0.25], ["Rh", "2c", "1/3", "2/3", 0.25], ["C", "6h", 0.1456, 0.6978, 0.25], ["N", "6h", 0.0284, 0.7241, 0.25]], "relaxed_in": "r²SCAN", "starting_structure": "a calculated one from the Materials Project"}, "values": {"refractive_index_at_long_wavelengths": 2.6, "electronic_permittivity": 6.78, "refractive_index_at_589_nm": 4.09, "refractive_index_at_589_nm_by_polarisation": {"across c": 4.54, "along c": 3.0}, "birefringence_at_long_wavelengths": 0.476, "birefringence_at_589_nm": 1.535, "abbe_number": null, "onset_of_direct_absorption_at_1_per_μm_eV": 1.86, "onset_above_band_gap_eV": 0.9, "onset_of_direct_absorption_at_10_per_μm_eV": 2.07, "direct_absorption_at_589_nm_per_μm": 14, "efficiency_of_an_ideal_solar_cell_0.5_μm_thick_by_direct_absorption_percent": 11.1}, "ground_state": {"method": "r²SCAN", "program": "dft", "energy_above_hull_meV_per_atom": 0, "magnetic_order": "none"}, "notes_on_the_results": {"notes": ["Every transition is moved up by 0.40 eV, which makes the least direct gap 1.54 eV, as in HSE06. The band gap in HSE06 is 0.96 eV, and without phonons nothing is absorbed between the two.", "The transition across r²SCAN's least direct gap, at a point near k = (0, 0, 0.29), is forbidden or nearly so: its Kane energy 2|p|²/m is under 0.01 eV. The first transition at that point whose mean Kane energy is 1 eV or more lies 1.49 eV higher.", "Direct absorption that is under 1 per μm, but can still matter in a thick piece, begins at the least direct gap of 1.54 eV.", "The polarisations' onsets lie close together: their spread, from where one reaches 1 per μm to where all do, is 0.07 eV.", "Up to 9 eV, the mean ε₂, smoothed, has peaks of 9.7 at 2.3 eV, 6.8 at 4.4 eV and 3.0 at 8.0 eV.", "Light of 589 nm lies above the direct gap, so the index there is the real part of a complex one, which we haven't tested and which can change fast with the wavelength. The mean index doesn't rise from 656 nm to 486, where it is 3.42 and 2.84, so it has no Abbe number.", "Sunlight (AM1.5G) offers 50.4 mA/cm² above the band gap of 0.96 eV, of which a film 500 nm thick on a mirror, with no reflection at its front, absorbs 18.7. With only the radiative loss of a perfect absorber with that gap, a film's efficiency would be 11.1%. That counts only direct absorption. With so indirect a gap a real film also absorbs with a phonon's help, as silicon does, and could be far more efficient.", "The remaining notes are on the crystal's structure and ground state.", "At its size, the gap in r²SCAN is typically 20 to 40% too narrow, by our tests, and can be under half the real one."]}, "run_times": {"this_property": ["HSE06 single point with band energies (20 atoms, 45 k-points, bands at 2 k-points): 3.1 min on 16 vCPUs (AMD EPYC).", "HSE06 single point (20 atoms, 45 k-points): 2.3 min on 16 vCPUs (AMD EPYC).", "r²SCAN single point with independent-particle optics, 2 runs (20 atoms, 96 k-points): 28 s (1 k-point for the optics, 69 empty bands) and 9.4 min (122 empty bands) on 4 vCPUs (AMD EPYC).", "Together these used 2.1 vCPU-hours."]}}